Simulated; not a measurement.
{"formula": "In4Se3S2", "space_group": "C2/m", "property": "orbital make-up of the electronic states", "method": {"name": "r²SCAN+rVV10, with Löwdin's projections of the states", "program": "our DFT code", "known_error": "In our tests on 61 crystals, our DFT code and VASP agreed within 0.05 eV on a centre and 1 point on a share nine times in ten, but another choice of orbitals often changes a share by 10 to 60% of itself, and typically moves a centre by 0.1 eV, or by 0.3 for an early metal's d and 0.7 for a metal's p."}, "notes": ["Our DFT code projects the states on free atoms' orbitals, made orthogonal by Löwdin's method, and our own script averages over energy, so counts and shares are approximate.", "A shell's centre is the mean energy of the middle 80% of its filled states, over all its element's atoms, and its marks are the means around their 10% and 90% points. Its count includes its share of the bonds, so a formally empty shell has one too.", "Energies are from the Fermi level, and states are counted down to −17 eV. A shell may have gaps between its marks, so its centre is a mean and needn't be a level. Weight in a distant band can pull a mark far out, and the centre too.", "Densities of states are of both spins, and are converged to about 5%, except beside narrow peaks and in dips. Those at the Fermi level are averaged over about 0.1 eV, so beside a steep edge they take in its tail.", "The rest of the states lies in shells that aren't named, such as most elements' outer s, or in no orbital, as between the atoms.", "These states are calculated without spin–orbit coupling, which would split In 5p and Se 4p."], "values": {"filled_shells": {"In 5s": {"electrons_per_atom": 1.2, "centre_eV": -5.62, "lower_mark_eV": -10.7, "upper_mark_eV": -0.6}, "In 5p": {"electrons_per_atom": 1.5, "centre_eV": null, "lower_mark_eV": null, "upper_mark_eV": -2.4}, "Se 4p": {"electrons_per_atom": 4.5, "centre_eV": -3.75, "lower_mark_eV": -6.7, "upper_mark_eV": -2.0}, "S 3p": {"electrons_per_atom": 4.6, "centre_eV": -3.68, "lower_mark_eV": -6.5, "upper_mark_eV": -2.1}}, "states_at_the_fermi_level_per_eV_per_atom": 0.22, "mean_states_per_eV_per_atom_in_ranges_from_the_fermi_level": {"−1.5 to 0 eV": 0.15, "−0.3 to 0 eV": 0.21, "0 to 0.3 eV": 0.24, "0 to 1.5 eV": 0.31}, "shares_at_the_fermi_level_percent": {"In 5s": 43, "Se 4p": 20, "In 5p": 17, "S 3p": 14, "the rest": 6}, "states_at_the_fermi_level_per_eV_per_atom_of_its_element": {"In 5s": 0.21, "In 5p": 0.083, "Se 4p": 0.13, "S 3p": 0.14}}, "structure": {"cell": {"a": 13.274, "b": 3.928, "c": 9.777, "beta": 120.74}, "sites": [["In", "4i", 0.2048, 0, 0.3177], ["In", "4i", 0.3992, 0, 0.1065], ["Se", "2a", 0, 0, 0], ["Se", "4i", 0.1943, 0, 0.7908], ["S", "4i", 0.3886, 0, 0.6093]], "relaxed_in": "r²SCAN+rVV10", "starting_structure": "a calculated one from the Alexandria database"}, "ground_state": {"method": "r²SCAN+rVV10", "program": "our DFT code", "energy_above_hull_meV_per_atom": 57, "magnetic_order": "none"}, "notes_on_the_results": {"notes": ["Part of In 5p lies far down, among the s bands, which pull its lower mark down to −14.2 eV, and can pull its centre too, which comes out at −6.74 eV, so neither is given as a value.", "Within 1.5 eV of the Fermi level the density of states, per eV and atom and averaged over about 0.1 eV, is highest (0.42) at +0.90 eV. Within 1.5 eV of the Fermi level it is lowest (0.036) at the lower end of that range."]}, "run_times": {"this_property": ["Our DFT code, r²SCAN+rVV10 single point with density of states (9 atoms, 10×10×10 k-mesh, 18×18×18 k-mesh for the density of states): 2.4 min on 16 vCPUs (AMD EPYC)."]}}